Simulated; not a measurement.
{"formula": "ZrTi5Fe6", "space_group": "Cmmm", "property": "plasma frequency and Fermi velocity", "method": {"name": "r²SCAN", "program": "The DFT code and BoltzTraP2 26.3.1", "known_error": "In our tests on 28 metals, its plasma frequencies missed the measured ones by 13% in the median and were mostly too high, most of all in the magnets Fe and FeSn, at 1.7 and 2.6 times the measured."}, "notes": ["The sums over the Fermi surface are at 300 K, without spin–orbit coupling. The plasma frequency is Drude's, unscreened. All electrons are taken to have one mean free path λ, which isn't calculated. Correlations that make electrons heavier are left out.", "The remaining notes are on the crystal's structure and ground state.", "r²SCAN puts the magnetic metals Cr, Fe and Co too low in energy beside many of their compounds, so one that has been made can seem unstable, most of all where that element is among its competing phases."], "caution": "Some of these results are doubtful; see the notes after them.", "structure": {"cell": {"a": 4.208, "b": 12.637, "c": 5.956}, "sites": [["Zr", "2a", 0, 0, 0], ["Ti", "2d", 0, 0, 0.5], ["Ti", "4i", 0, 0.3298, 0], ["Ti", "4j", 0, 0.3331, 0.5], ["Fe", "4l", 0, 0.5, 0.2588], ["Fe", "8n", 0, 0.1698, 0.2543]], "relaxed_in": "r²SCAN", "starting_structure": "a calculated one from the Alexandria database"}, "values": {"plasma_frequency_eV": 3.37, "rms_fermi_velocity_1e5_m_per_s": 5.29, "resistivity_times_mean_free_path_1e-16_ohm_m2": 24.1, "lowest_plasma_frequency_eV": 3.12, "highest_plasma_frequency_eV": 3.52, "resistivity_times_mean_free_path_along_best_axis_1e-16_ohm_m2": 22.3, "resistivity_times_mean_free_path_along_worst_axis_1e-16_ohm_m2": 28.2}, "ground_state": {"method": "r²SCAN", "program": "dft", "energy_above_hull_meV_per_atom": 58, "magnetic_order": "none"}, "notes_on_the_results": {"notes": ["The plasma frequency is 3.52 eV along a, 3.44 along c and 3.12 along b, with a root mean square of 3.37. On their own k-mesh, these sums have 0.20 states per eV and atom at the Fermi level.", "The resistivity times λ is 22.3 × 10⁻¹⁶ Ω m² along a, 22.6 along c and 28.2 along b, with a harmonic mean of 24.1.", "A check of the slopes at some points suggests that the interpolation makes the plasma frequency about 6% too low."]}, "run_times": {"this_property": ["r²SCAN single point with band energies, 25 runs (12 atoms, 320 k-points): from 9 s (bands at 99 k-points) to 77 s (bands at 992 k-points) on 16 vCPUs, summing to 14 min.", "BoltzTraP2, band interpolation and Boltzmann transport, 4 runs (12 atoms, 8 bands): from 5 s (228 irreducible k-points) to 14 s (1,530 irreducible k-points) on 4 vCPUs (Intel Xeon), summing to 32 s.", "BoltzTraP2, band interpolation and Boltzmann transport, 2 runs (12 atoms, 8 bands): 64 s (4,048 irreducible k-points) and 6.5 min (10,912 irreducible k-points) on 32 vCPUs.", "Together these used 7.7 vCPU-hours."]}}